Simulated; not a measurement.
{"formula": "BaPd2GeSb", "space_group": "P4/nmm", "property": "Mössbauer parameters", "of": {"nucleus": "121Sb"}, "method": {"name": "r²SCAN", "program": "dft", "known_error": "In our tests its isomer shifts missed 16 measured ones by 0.5 mm/s on average, and its quadrupole couplings missed 83 measured ones of various elements, three of them Sb's, by 10% in the median."}, "notes": ["The parameters are for atoms at rest. Velocities are for the γ ray of 37.13 keV. The coupling is eQVzz, for the ground level's tabulated quadrupole moment Q of −543 mb (Stone, IAEA, INDC(NDS)-0833, 2021).", "The isomer shift is against InSb, from the density at the nucleus by a straight line that is fitted to the measured shifts of 16 sites. In our tests that line put InSb itself at +0.47 mm/s, and not at zero. How well it ranks similar crystals hasn't been tested.", "Spin–orbit coupling is left out, which can move the gradients at and beside Sb. In our tests it moved some heavy elements' by next to nothing, and Bi's in Bi₂Se₃ by over half."], "values": {"sites": {"Sb": {"isomer_shift_mm_per_s": 0.84, "quadrupole_coupling_mm_per_s": -3.8, "Vzz_1e21_V_per_m2": 8.67, "asymmetry": 0, "Vzz_axis": "along c (towards a neighbouring Pd)"}}}, "structure": {"origin_choice": 2, "cell": {"a": 4.633, "c": 10.626}, "sites": [["Ba", "2c", 0.25, 0.25, 0.2594], ["Pd", "2a", 0.75, 0.25, 0], ["Pd", "2c", 0.25, 0.25, 0.6085], ["Ge", "2b", 0.75, 0.25, 0.5], ["Sb", "2c", 0.25, 0.25, 0.8701]], "relaxed_in": "r²SCAN", "starting_structure": "a calculated one from the Open Quantum Materials Database"}, "ground_state": {"method": "r²SCAN", "program": "dft", "energy_above_hull_meV_per_atom": 30, "magnetic_order": "none"}, "notes_on_the_results": {"notes": ["By Löwdin's projections, Sb's valence shell holds 1.54 s and 3.48 p electrons, of which the p orbital along the axis of Vzz holds 1.11 electrons, and the two across it 1.19 each on average. These counts move charge from anions to cations, so they compare only between sites with like neighbours, and to about 0.03 electron. In our tests an imbalance of under 0.2 electron followed the gradient poorly. In a few test crystals an s electron was worth about −19 mm/s of shift, and a p electron +1."]}, "run_times": {"this_property": ["r²SCAN single point with electric field gradients (10 atoms, 1,690 k-points): 18 s on 16 vCPUs (AMD EPYC).", "r²SCAN single point with electric field gradients (10 atoms, 784 k-points): 35 s on 4 vCPUs (AMD EPYC).", "r²SCAN single point (10 atoms, 384 k-points): 33 s on 4 vCPUs (AMD EPYC).", "Together these used 9.3 vCPU-minutes."]}}